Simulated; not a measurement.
{"material": "amorphous Nb₇₃Ge₂₇ oxide", "nominal_atomic_percent": {"Ge": 8.02, "Nb": 21.69, "O": 70.28}, "how_its_cells_were_made": "The learned potential PET-MAD-S 1.6 cooled 6 melts of about 101 atoms (starting temperature 3200 to 3800 K) at 69 to 83 K/ps, with its pressure corrected to DFT's, to 45% of their starting temperature, and then to 300 K in a few ps. VASP, in r²SCAN+rVV10 without spin, then relaxed each glass's atoms and volume at 0 K. Springs kept the hot anions from pairing. So fast a quench leaves more disorder than a real glass has, and the composition may really crystallise or unmix.", "cell": "Number 4 of 6. One cell's values scatter about the glass's.", "atoms_in_the_cell": {"Ge": 8, "Nb": 22, "O": 71}, "structure": {"method": "A learned potential's quench, last relaxed in r²SCAN+rVV10 by our DFT code.", "cubic_cell_side_angstrom": 11.673, "positions_angstrom": {"Ge": [[1.36, 1.84, 1.28], [5.4, 0.36, 2.41], [8.3, 0.27, 3.61], [8.75, 4.56, 0.05], [5.93, 2.85, 0.3], [0.46, 6.86, 5.72], [11.36, 7.74, 0.89], [0.66, 9.06, 3.48]], "Nb": [[6.35, 10.3, 8.29], [7.84, 1.57, 6.53], [6.22, 7.01, 9.99], [5.38, 4.15, 5.17], [3.38, 6.88, 3.74], [1.77, 4.01, 4.04], [9.62, 10.84, 10.04], [3.29, 1.65, 6.63], [2.4, 0.25, 3.65], [11.65, 4.63, 1.15], [0.99, 6.93, 9.23], [3.34, 4.73, 10.9], [9.47, 7.32, 10.08], [10.59, 3.99, 6.12], [1.22, 1.01, 9.76], [9.72, 2.67, 8.91], [8.86, 9.27, 1.84], [5.24, 8.88, 1.17], [4.06, 9.69, 5.97], [5.84, 3.51, 8.65], [3.5, 9.67, 9.61], [8.28, 3.65, 3.07]], "O": [[6.03, 1.31, 1.1], [11.5, 2.66, 1.12], [4.67, 10.57, 1.79], [2.37, 11.04, 9.99], [9.01, 3.27, 10.53], [3.62, 3.32, 5.29], [3.2, 9.68, 7.58], [7.64, 2.89, 8.08], [5.85, 9.52, 6.52], [11.51, 11.49, 10.04], [10.69, 6.55, 9.0], [8.45, 1.83, 2.8], [11.52, 2.32, 9.39], [8.73, 0.43, 5.27], [0.99, 7.2, 7.34], [4.99, 11.01, 9.26], [1.8, 5.38, 9.59], [1.97, 1.88, 11.27], [7.89, 7.6, 9.11], [4.8, 2.38, 7.52], [1.68, 0.22, 1.8], [5.39, 8.44, 9.07], [4.15, 0.12, 6.37], [4.31, 6.24, 10.77], [9.29, 10.77, 0.1], [6.18, 5.27, 9.25], [11.33, 9.14, 1.98], [5.92, 4.61, 6.81], [6.6, 4.23, 3.55], [7.04, 9.56, 1.48], [2.91, 5.14, 3.0], [6.9, 0.2, 7.39], [10.12, 9.07, 9.6], [1.99, 1.27, 5.16], [8.8, 8.0, 2.99], [10.34, 4.28, 7.95], [0.02, 6.42, 1.94], [9.7, 2.26, 6.78], [10.71, 5.85, 5.79], [11.61, 8.28, 4.87], [8.11, 5.99, 10.93], [2.1, 1.38, 8.08], [4.1, 9.17, 11.37], [9.27, 3.85, 4.63], [1.67, 4.63, 0.43], [6.61, 11.52, 3.56], [9.35, 10.79, 2.9], [6.71, 2.44, 5.41], [7.8, 10.28, 9.39], [7.29, 3.81, 0.92], [4.8, 5.82, 4.63], [3.59, 7.99, 5.31], [4.12, 1.13, 3.25], [6.31, 7.68, 0.03], [2.04, 2.52, 2.8], [0.92, 10.68, 3.97], [9.65, 7.97, 0.37], [9.42, 4.53, 1.77], [3.49, 10.48, 4.3], [4.41, 3.7, 0.49], [4.61, 7.65, 2.44], [2.4, 8.15, 9.47], [10.54, 5.19, 11.4], [9.28, 0.82, 9.0], [2.05, 8.1, 3.02], [1.77, 5.99, 4.93], [0.43, 7.6, 11.02], [0.2, 4.31, 3.19], [6.18, 2.56, 10.28], [0.68, 3.59, 5.74], [3.97, 3.82, 9.46]]}}, "density": {"method": "The volume that VASP's r²SCAN+rVV10 gave after the learned potential's quench.", "known_error": "It was 4% from the measured density (root mean square) in 45 oxide glasses and dense films.", "g_per_cm3": 3.93}, "thermal_conductivity": {"method": "Calculated by the harmonic theory of Allen and Feldman, in r²SCAN+rVV10 without spin, by our plane-wave PAW DFT code. That relaxed the cell's atoms again at its volume, to 0.003 eV/Å, and found its force constants by perturbation theory, at 500 eV and Γ. They were interpolated to 4×4×4 wavevectors, with the long-ranged forces of the Born charges. A mode's diffusivity sums its couplings to the others by the heat flux, and we gave that sum's delta function a Gaussian's standard deviation of 1.1 meV, which is four spacings of the lower half of the modes. The modes have Bose–Einstein statistics, and the structure is frozen at every temperature. Anharmonicity, the long free paths of sound waves, any electrons' heat and a film's interfaces are left out.", "known_error": "It usually reads low, and it failed its check on films. For about 55 bulk oxide glasses at room temperature, it gave a median 0.8 of the measured value, and 0.65 to 1.1 for eight in ten. About a quarter of those were measured as diffusivities, which we multiplied by our own heat capacities. For 19 oxide and nitride films the median was 0.8 too, but that range was 0.5 to 1.6, and it predicted the changes between one laboratory's films no better than assuming none. In–Zn and In–Ga–Zn oxides read 0.45 to 0.75, and no oxide of Hf or Zr could be checked. Other temperatures are nearly unchecked, and the cold values can be much lower still, as Si₃N₄'s was at 100 K.", "at_300_k_w_per_m_k": 0.72, "along_x_y_and_z_at_300_k_w_per_m_k": [0.683, 0.766, 0.712], "by_temperature_w_per_m_k": {"100 K": 0.401, "150 K": 0.527, "200 K": 0.613, "250 K": 0.675, "300 K": 0.72, "400 K": 0.781, "500 K": 0.818, "600 K": 0.84}}, "dielectric_response": {"method": "Perturbation theory in r²SCAN+rVV10 by our DFT code, on a shifted 2×2×2 mesh, with the ions' part from the harmonic modes at Γ. One soft mode can dominate that part in a cell.", "known_error": "These weren't themselves checked against measurements. In 356 oxide cells both constants were a median 2% above those of a method in VASP, whose static constant erred by about 25% against measured oxides. That one was 1.6 to 1.8 times too high for five of nine films with much La or Zr, and only 0.4 to 0.6 of the four highest measured constants, those of Nb₂O₅, SrTa₂O₆, LaLuO₃ and a bismuth borate.", "electronic_dielectric_constant": 3.86, "static_dielectric_constant": 17.6, "mean_born_charges_e": {"Ge": 3.87, "Nb": 6.15, "O": -2.34}}, "run_times": ["r²SCAN+rVV10 relaxation, perturbation theory with a field and Allen–Feldman sums in our DFT code (101 atoms): 664 s on 16 vCPUs (AMD EPYC)."]}